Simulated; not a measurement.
{"material": "amorphous ZnSnO₃", "defect": "interstitial B", "method": "These results are calculated by density functional theory, in the hybrid HSE06 unless a key names another functional. The film is modelled by 6 periodic cells, with no surface, which were chosen from 8 for a low energy and a wide gap. First the learned potential PET-MAD-S 1.6 quenched them from the melt at about 60 K/ps, with springs to keep hot anions from pairing. r²SCAN then aged each by keeping whichever of over 100 local disturbances lowered it, and r²SCAN+rVV10 relaxed it to zero stress. Plain r²SCAN then relaxed its atoms once more. Each site is a random hollow of a cell. The film only relaxes about the defect, and isn't melted or annealed with it, so an impurity that was there during growth may be bonded otherwise. The search can move the defect by a bond or more, and to another place at each charge. Our plane-wave PAW DFT code relaxed each charge at fixed volume and spin, first in r²SCAN (500 eV) from distorted starts and from the neighbouring charges' structures, and then in HSE06 (450 eV) from the best of those, at the k-point (¼, ¼, ¼), with Γ too for the band edges. Spin–orbit coupling and zero-point motion are left out. Charged cells have Kumagai and Oba's correction, and vertical levels that of Gake et al., both in our own code, with the film's dielectric constants from perturbation theory in r²SCAN, at Γ in one to three of its cells.", "known_error": "In our tests, mostly on vacancies, H and main-group guests in oxides and nitrides, a site's thermodynamic level in HSE06 moved by 0.05 eV in VASP at the same structures (root mean square), by 0.2 in a cell four times as large, and by 0.2 with 60% more starts, which moved a mean of six sites by 0.1. Most hardly moved, and a few by 1 eV or more. Those starts moved HSE06's vertical levels by 0.4 eV, and formation energies in both HSE06 and r²SCAN by 0.2, apart from two sites in Si₃N₄. Where we compared them, HSE06's gaps of such cells lay from about 1.5 eV under measured ones (SiO₂ and AlN) to about 1 over (Nb₂O₅), so whether a level near an edge is in a real film's gap isn't settled.", "check_against_measurements": "In HSE06, eleven vertical levels in amorphous oxides were 0.9 eV from measured absorption, photoemission and detrapping energies (root mean square), which misses our bar of 0.6, though an absorption also has the attraction that these leave out. The error in a change was 1.2 eV, against 2.1 for predicting none. HSE06's thermodynamic levels in two silicate glasses failed against redox potentials in melts: under 80% of pairs were in order, and changes were worse than predicting none. A melt compensates each charge and these cells don't, and the errors follow the defect's charge, by about 1 eV for each unit.", "definitions": "A level is the Fermi level at which two relaxed charges are equal in energy, whatever barrier lies between them. A vertical level keeps the atoms of its first charge, and has no attraction between electron and hole. Each method's edges are its own highest filled and lowest empty levels of the same cell with nothing added. They can be tail states, and they and the film's own traps can lie on the miscoordinated atoms that a fast quench leaves. U is the level at which a charge gains an electron less that at which it loses one. It is given only at sites where every carrier is on or beside the defect, and the spin on the B changes in both steps with no bond between anions made or broken, so its mean needn't be the difference of the mean levels. A carrier counts as spread if under about half of it lies in a sphere of 15 atoms' volume. So small a cell can't hold a shallow, hydrogen-like state. A state with no unpaired electron is spin-restricted. Each method has its own state of each charge, which is the lowest that it found, except that one with a spread carrier has to be 0.7 eV lower to count, and one with a carrier trapped elsewhere 0.5 eV. Charges that weren't tried can be lower, as the film itself can trap further carriers. A bond is any contact within 0.45 Å of the covalent radii's sum that no third atom bridges at over 80°. Formation energies have the Fermi level at the method's own valence edge, and exchange atoms with α-rhombohedral B. They leave out what the glass itself gained, where undoing the defect shows a gain. If the B held all the change, its formal valence would be the charge. An atom's spin or share is that in its Voronoi cell.", "charges_tried": ["+3", "+2", "+1"], "site": "2 of 6", "place_angstrom": [8.69, 8.44, 3.47], "the_host_cells_atoms_by_number_of_bonds_in_r2scan": {"O": {"3": 45, "4": 18}, "Sn": {"5": 6, "6": 15}, "Zn": {"3": 1, "4": 16, "5": 4}}, "structure_before_relaxing_made_from_the_r2scan_host": {"lattice_angstrom": [[10.832, 0.157, 0.045], [0.161, 10.828, 0.126], [0.05, 0.124, 10.786]], "positions_angstrom": {"O1": [7.28, -0.57, 0.47], "O2": [10.28, 3.53, 4.04], "O3": [2.62, 6.85, 2.33], "O4": [10.74, 2.54, 8.62], "O5": [5.34, 1.03, 0.39], "O6": [4.28, 2.23, 5.21], "O7": [0.46, 10.65, 7.97], "O8": [9.92, 6.3, 5.51], "O9": [4.39, 8.04, 4.31], "O10": [1.92, 6.47, 4.87], "O11": [2.83, 9.47, 8.55], "O12": [0.17, 2.83, 1.3], "O13": [7.66, 4.17, 1.11], "O14": [9.12, 6.74, 0.62], "O15": [7.57, 5.59, 3.53], "O16": [1.75, 1.35, 4.8], "O17": [0.41, 8.41, 3.28], "O18": [4.75, 5.29, 4.32], "O19": [4.87, 3.87, 10.19], "O20": [6.71, 4.65, 6.32], "O21": [9.94, 0.94, 10.78], "O22": [2.7, 4.18, 1.03], "O23": [7.06, 5.13, 9.09], "O24": [1.08, 6.51, 10.76], "O25": [10.76, 5.83, 2.49], "O26": [5.93, 1.9, 8.03], "O27": [9.7, 0.95, 5.51], "O28": [4.84, 3.27, 2.33], "O29": [9.82, 4.44, -0.44], "O30": [8.26, 7.7, 7.91], "O31": [2.02, 3.95, 3.64], "O32": [3.64, 6.99, 9.78], "O33": [3.99, 10.4, 5.9], "O34": [1.18, 4.23, 6.24], "O35": [2.93, 9.92, 3.08], "O36": [1.48, 7.09, 7.54], "O37": [-1.18, 8.91, 6.09], "O38": [4.21, 9.32, 0.66], "O39": [2.71, 1.56, 2.23], "O40": [9.89, 5.79, 8.17], "O41": [9.67, 9.1, 1.05], "O42": [6.54, 8.41, 2.37], "O43": [10.62, 8.41, 9.11], "O44": [4.95, 7.73, 7.36], "O45": [5.39, 0.21, 3.29], "O46": [6.78, 7.31, 10.35], "O47": [8.55, 10.86, 8.56], "O48": [5.07, 6.04, 1.7], "O49": [1.81, 4.07, 9.32], "O50": [3.94, 4.8, 7.3], "O51": [1.45, 9.39, 5.44], "O52": [8.63, 10.2, 3.62], "O53": [1.51, 9.02, 11.17], "O54": [6.7, 10.35, 6.12], "O55": [0.16, 11.2, 2.95], "O56": [2.75, 1.19, 10.45], "O57": [2.77, 1.43, 7.46], "O58": [6.71, 7.42, 5.26], "O59": [8.24, 1.8, 1.86], "O60": [7.07, 2.43, 4.32], "O61": [7.81, 2.42, 9.65], "O62": [5.51, -0.72, 8.87], "O63": [8.64, 2.92, 6.92], "Sn64": [5.4, 8.87, 5.83], "Sn65": [10.45, 10.08, 4.61], "Sn66": [9.1, 2.76, 0.29], "Sn67": [3.53, 0.73, 3.95], "Sn68": [3.55, 4.93, 2.71], "Sn69": [5.7, 10.12, 1.67], "Sn70": [0.89, 2.21, 3.1], "Sn71": [9.3, 10.88, 1.84], "Sn72": [7.09, 3.52, 8.0], "Sn73": [5.95, 6.79, 3.45], "Sn74": [2.37, 8.17, 3.92], "Sn75": [1.81, 7.9, 9.37], "Sn76": [9.7, 1.3, 7.5], "Sn77": [2.15, 10.49, 6.96], "Sn78": [0.85, 4.44, 0.28], "Sn79": [6.75, 0.69, 9.56], "Sn80": [0.47, 5.12, 4.43], "Sn81": [0.2, 7.51, 1.44], "Sn82": [3.96, 2.6, 11.47], "Sn83": [10.29, 7.51, 7.21], "Sn84": [8.54, 6.44, 9.51], "Zn85": [8.84, 2.72, 4.95], "Zn86": [5.46, 8.07, 9.18], "Zn87": [2.52, 2.88, 5.98], "Zn88": [5.37, 5.97, 6.77], "Zn89": [6.1, 5.05, 0.19], "Zn90": [3.61, 4.97, 9.21], "Zn91": [3.83, 7.4, 0.88], "Zn92": [5.63, 3.63, 4.93], "Zn93": [4.76, 1.12, 6.81], "Zn94": [10.32, 10.14, 9.84], "Zn95": [1.72, 2.03, 9.06], "Zn96": [7.82, 8.21, 0.88], "Zn97": [8.82, 5.42, 2.09], "Zn98": [2.51, 5.79, 6.59], "Zn99": [2.32, 10.43, 1.28], "Zn100": [7.88, -1.35, 7.1], "Zn101": [8.05, 5.95, 5.42], "Zn102": [3.93, 10.55, 9.74], "Zn103": [11.06, 4.34, 8.01], "Zn104": [6.79, 3.03, 2.44], "Zn105": [7.26, 11.3, 4.49], "B106": [8.69, 8.44, 3.47]}}, "gap_in_hse06_ev": 2.52, "gap_in_r2scan_ev": 1.28, "levels": [{"charges": "+3/+2", "above_valence_edge_in_hse06_ev": null, "below_conduction_edge_in_hse06_ev": null, "notes_on_hse06": ["Here there is no value, as a carrier is spread over the cell at charge +2."]}, {"charges": "+2/+1", "above_valence_edge_in_hse06_ev": null, "below_conduction_edge_in_hse06_ev": null, "notes_on_hse06": ["Here there is no value, as a carrier is spread over the cell at charge +2 and +1."]}], "states_in_hse06": [{"charge": "+3", "unpaired_electrons": 0, "lowest_of_the_charges_tried_at_fermi_levels": "throughout the gap", "formation_energy_in_r2scan_ev": -6.87, "correction_included_in_hse06_ev": 1.0, "bonds_of_the_added_B": "O at 1.44, O at 1.48, O at 1.51, O at 1.53 Å", "unpaired_electrons_tried_in_either_method": [0], "starts": {"HSE06": 2, "r²SCAN": 10}, "largest_force_ev_per_angstrom": 0.043, "relaxed_positions_of_atoms_that_moved_over_0.15_angstrom": {"O3": [2.77, 6.82, 2.35], "O7": [0.33, 10.41, 7.97], "O14": [9.04, 6.75, 0.82], "O17": [0.49, 8.43, 3.15], "O23": [7.1, 5.18, 9.28], "O30": [7.99, 7.85, 7.08], "O36": [1.24, 7.2, 7.66], "O37": [-1.41, 8.71, 5.63], "O40": [9.56, 5.71, 7.96], "O42": [6.46, 8.36, 2.16], "O43": [9.83, 8.17, 9.03], "O44": [4.99, 7.64, 7.16], "O46": [7.18, 7.77, 9.83], "O47": [8.43, 10.9, 8.66], "O50": [3.72, 4.79, 7.26], "O53": [1.38, 9.11, 10.92], "O54": [7.15, 9.89, 5.96], "O57": [2.61, 1.41, 7.45], "O58": [7.08, 7.76, 4.97], "Sn75": [1.98, 7.88, 9.39], "Sn76": [9.6, 1.17, 7.52], "Sn79": [6.67, 0.82, 9.6], "Sn83": [10.11, 7.46, 7.09], "Sn84": [8.74, 6.32, 9.68], "Zn86": [5.39, 8.02, 9.02], "Zn88": [5.07, 5.85, 6.48], "Zn89": [6.11, 4.73, 0.28], "Zn90": [3.59, 4.81, 9.16], "Zn91": [4.0, 7.38, 0.91], "Zn93": [4.54, 1.37, 6.96], "Zn94": [10.54, 10.08, 9.91], "Zn96": [7.82, 8.32, 0.78], "Zn97": [8.88, 5.36, 2.24], "Zn98": [2.26, 5.84, 6.7], "Zn100": [7.82, -1.76, 8.45], "Zn103": [10.87, 4.29, 7.99], "B106": [7.97, 8.63, 5.86]}}, {"charge": "+2", "unpaired_electrons": 1, "carriers": "some spread over the cell", "bonds_of_the_added_B": "O at 1.44, O at 1.48, O at 1.51, O at 1.53 Å", "atoms_with_most_spin": [{"atom": "Sn75", "spin": 0.03, "from_the_added_atom_angstrom": 6.0, "bonds": "O at 2.01, O at 2.02, O at 2.02, O at 2.06, O at 2.07 Å"}], "other_minima": [{"uncorrected_energy_over_this_in_hse06_ev": 0.06, "unpaired_electrons": 1}], "unpaired_electrons_tried_in_either_method": [1], "starts": {"HSE06": 2, "r²SCAN": 24}, "largest_force_ev_per_angstrom": 0.014, "relaxed_positions_of_atoms_that_moved_over_0.15_angstrom": {"O3": [2.77, 6.82, 2.34], "O7": [0.33, 10.41, 7.97], "O14": [9.04, 6.75, 0.83], "O23": [7.1, 5.19, 9.28], "O30": [7.99, 7.86, 7.08], "O36": [1.24, 7.19, 7.65], "O37": [-1.41, 8.71, 5.63], "O40": [9.55, 5.72, 7.95], "O42": [6.47, 8.37, 2.17], "O43": [9.83, 8.17, 9.03], "O44": [4.99, 7.64, 7.16], "O46": [7.18, 7.78, 9.84], "O47": [8.42, 10.92, 8.64], "O50": [3.72, 4.78, 7.25], "O53": [1.39, 9.11, 10.93], "O54": [7.15, 9.9, 5.95], "O57": [2.61, 1.43, 7.45], "O58": [7.09, 7.76, 4.97], "Sn75": [1.99, 7.88, 9.38], "Sn76": [9.61, 1.18, 7.52], "Sn79": [6.66, 0.82, 9.59], "Sn83": [10.12, 7.46, 7.08], "Sn84": [8.75, 6.33, 9.68], "Zn86": [5.4, 8.02, 9.02], "Zn88": [5.06, 5.85, 6.47], "Zn89": [6.11, 4.75, 0.27], "Zn90": [3.59, 4.83, 9.16], "Zn91": [4.0, 7.38, 0.9], "Zn93": [4.54, 1.37, 6.95], "Zn94": [10.57, 10.08, 9.92], "Zn96": [7.83, 8.32, 0.78], "Zn97": [8.88, 5.36, 2.24], "Zn98": [2.26, 5.84, 6.7], "Zn100": [7.83, -1.76, 8.46], "Zn103": [10.87, 4.29, 7.99], "B106": [7.97, 8.63, 5.86]}}, {"charge": "+1", "unpaired_electrons": 0, "carriers": "some spread over the cell", "bonds_of_the_added_B": "O at 1.44, O at 1.48, O at 1.51, O at 1.52 Å", "other_minima": [{"uncorrected_energy_over_this_in_hse06_ev": 0.08, "unpaired_electrons": 0}], "unpaired_electrons_tried_in_either_method": [0, 2], "starts": {"HSE06": 2, "r²SCAN": 39}, "largest_force_ev_per_angstrom": 0.017, "relaxed_positions_of_atoms_that_moved_over_0.15_angstrom": {"O3": [2.77, 6.83, 2.34], "O7": [0.32, 10.41, 7.98], "O14": [9.05, 6.75, 0.83], "O23": [7.1, 5.2, 9.28], "O30": [7.99, 7.86, 7.09], "O36": [1.24, 7.19, 7.64], "O37": [-1.41, 8.71, 5.63], "O40": [9.55, 5.72, 7.95], "O41": [9.69, 9.15, 0.91], "O42": [6.48, 8.37, 2.17], "O43": [9.83, 8.17, 9.03], "O44": [4.99, 7.63, 7.16], "O46": [7.18, 7.79, 9.84], "O47": [8.42, 10.92, 8.64], "O50": [3.72, 4.77, 7.25], "O53": [1.4, 9.11, 10.94], "O54": [7.16, 9.9, 5.96], "O57": [2.61, 1.45, 7.45], "O58": [7.1, 7.76, 4.97], "Sn75": [2.0, 7.88, 9.38], "Sn79": [6.66, 0.82, 9.59], "Sn83": [10.12, 7.47, 7.08], "Sn84": [8.75, 6.33, 9.68], "Zn86": [5.4, 8.02, 9.02], "Zn88": [5.06, 5.85, 6.46], "Zn89": [6.11, 4.76, 0.27], "Zn91": [4.0, 7.38, 0.9], "Zn93": [4.54, 1.37, 6.95], "Zn94": [10.59, 10.08, 9.92], "Zn96": [7.83, 8.32, 0.78], "Zn97": [8.89, 5.36, 2.24], "Zn98": [2.26, 5.83, 6.7], "Zn100": [7.84, -1.75, 8.47], "Zn103": [10.87, 4.3, 8.0], "B106": [7.97, 8.63, 5.87]}}]}